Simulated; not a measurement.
{"what": "The passage of one Ca atom through monolayer 1H-WSe₂ with a vacancy of one W and all its six Se neighbours.", "series": ["Metals through monolayer 1H-WSe₂ with a vacancy of one W and all its six Se neighbours (the metal changes)", "Ca through openings in monolayer 1H-WSe₂ (the opening changes)"], "method": "Plane-wave PAW DFT in our DFT code, with a smooth cutoff about 450 eV, Gaussian smearing of 0.01 eV, a dipole correction and a search for lower electronic states at each minimum and top. Structures, and every value that names no other method, are from r²SCAN+rVV10 on Γ alone, at its own lattice constant. The values of HSE06+rVV10, rev-vdW-DF2, RPBE are single points at those structures, and not their own minima or saddles. HSE06's rVV10 has our DFT code's own fitted damping. RPBE has no dispersion. Each value under energies includes the change that r²SCAN+rVV10 gave on a Γ-centred 3×3 k-mesh. The periodic cell is neutral, with one guest, and the sheet free-standing, with no substrate, metal film or field. Energies are static, with no zero-point or thermal terms, and with collinear spin and no spin–orbit coupling.", "search": "The learned potential PET-MAD-S 1.6 proposed the structures: it dropped the atom on up to ten spots of each face (or of one, where they're alike) and put it at 16 random places in the sheet, all within 3.9 Å of the defect's middle, and relaxed 6 ways through, of which 1 had its minima relaxed in DFT. The minima and tops given here were then relaxed in r²SCAN+rVV10, with every atom free and the cell fixed, the tops by a climbing elastic band. The atom was also dropped into the widest channel in r²SCAN+rVV10 itself. The path is the lowest over all those hops, which may be joined through copies by symmetry. Hops that looked far lower than the highest weren't climbed. No path was tried on which the atom stays behind in place of one of the sheet's, so a lower route may exist.", "lab_check": "The barriers are unchecked, as we found no measured one for a metal's passage through a known opening. Against related measurements, mostly on supported sheets or bulk crystals, r²SCAN+rVV10 missed two of our marks. Taking a top under the free atom's energy plus 0.3 eV as passable, it gave 4 of 5 reported outcomes (3 of them inferred with DFT's help), but not the only one that was blocked, Au at bilayer silica. For K on graphene it gave a binding 46% (0.46 eV) stronger, and a height just over 7% lower, than those on graphite, against marks of 25% and 7%. It met our marks on 6 bond lengths in graphene's holes (1.2% off on average; 4 are EXAFS fits of N-doped carbon powders) and on adatoms' sites and magnetism (5 of 6 right, but not Co's site).", "known_errors": "The search can miss a lower path or minimum. A second one, with other random starts and twice the effort, moved 5 of 58 random cases' barriers by over 0.1 eV: one down by 0.4 eV (53%), and four up by 8 to 14%. Another learned potential led DFT to a barrier over 0.1 eV lower in 2 of 27 (by 4 to 5%), and to such a deeper minimum in 1 of 28 (by 7% of its binding). Cells about twice as large moved 10 barriers by 0.05 eV on average (1.5% of their mean, but 45% of the smallest), and their binding energies by up to 7%, though the cases that depend most on the k-mesh weren't among them. In 4 cases VASP, on the same structures, differed by up to 0.02 eV in the barrier (at most 8%) and up to 0.13 eV in the binding energy (29% of that one).", "definitions": "A minimum counts if the guest has pulled none of the sheet's atoms from its place and lies within 4.7 Å of the defect's axis, or else only where no other was found. A landing is the lowest such one that an atom dropped from that side relaxed into, which can lie within the sheet, or at which the proposed paths stopped at over 2.2 Å from the middle on that side, if the way from there has the same top. A barrier is the path's top over that landing, so it leaves out the energy to get away again afterwards. The binding energy is the free atom's and the empty sheet's, less that of the deepest minimum that counts, which needn't lie on the path. A height is over the sheet's middle plane, as that lies about the atom. The solid metal is fcc Ca.", "empty_sheet": {"cell": "W26Se48", "unstrained_lattice_constant_A": 3.299, "faces_are_alike": true, "widest_straight_channel_radius_to_the_nuclei_A": 3.27, "cell_moment_muB": {"r²SCAN+rVV10": 0.0, "HSE06+rVV10": 0.0, "rev-vdW-DF2": 0.0, "RPBE": 0.0}, "highest_filled_and_lowest_empty_level_from_the_upper_vacuum_eV": {"r²SCAN+rVV10": [-5.24, -4.92], "HSE06+rVV10": [-5.53, -4.79]}, "about": "This is the lowest form that was found from starts near the plain cut. One whose atoms have hopped to other sites could be lower.", "largest_move_as_the_opening_relaxed_A": 0.46}, "free_atom_moment_muB": {"r²SCAN+rVV10": 0.0, "HSE06+rVV10": 0.0, "rev-vdW-DF2": 0.0, "RPBE": 0.0}, "outcome": "In r²SCAN+rVV10 the opening holds the atom 4.6 eV more tightly than the perfect sheet does, so getting away costs more than passing.", "energies": {"barrier_from_above_eV": {"r²SCAN+rVV10": 0.12, "HSE06+rVV10": 0.08, "rev-vdW-DF2": 0.01, "RPBE": 0.06}, "binding_energy_eV": {"r²SCAN+rVV10": 5.6, "HSE06+rVV10": 5.39, "rev-vdW-DF2": 5.08, "RPBE": 4.65}, "top_over_the_free_atom_eV": {"r²SCAN+rVV10": -5.48, "HSE06+rVV10": -5.31, "rev-vdW-DF2": -5.07, "RPBE": -4.59}, "deepest_minimum_over_the_solid_metal_eV": {"r²SCAN+rVV10": -3.37}, "top_over_the_solid_metal_eV": {"r²SCAN+rVV10": -3.24}, "deepest_minimum_over_an_adatom_on_the_perfect_sheet_eV": {"r²SCAN+rVV10": -4.63, "HSE06+rVV10": -4.64, "rev-vdW-DF2": -4.43, "RPBE": -4.59}, "top_over_an_adatom_on_the_perfect_sheet_eV": {"r²SCAN+rVV10": -4.51, "HSE06+rVV10": -4.56, "rev-vdW-DF2": -4.42, "RPBE": -4.53}}, "agreement": {"barrier_from_above": "The 4 functionals span 0.11 eV (92% of r²SCAN+rVV10's value), and agree on the sign.", "binding_energy": "The 4 functionals span 0.95 eV (17% of r²SCAN+rVV10's value), and agree on the sign.", "top_over_the_free_atom": "The 4 functionals span 0.89 eV (16% of r²SCAN+rVV10's value), and agree on the sign."}, "landing_from_above": {"height_A": 1.4, "nearest_neighbours_A": {"Se": [3.23, 3.23, 3.23], "W": [3.52, 3.52, 3.52, 3.52, 3.52, 3.52]}, "guest_hirshfeld_moment_muB": 0.0, "guest_bader_charge_e": 1.49, "largest_move_of_a_sheet_atom_A": 0.18, "cell_moment_muB": {"r²SCAN+rVV10": 0.0, "HSE06+rVV10": 0.0, "rev-vdW-DF2": 0.0, "RPBE": 0.0}, "highest_filled_and_lowest_empty_level_from_the_upper_vacuum_eV": {"r²SCAN+rVV10": [-5.05, -4.78], "HSE06+rVV10": [-5.31, -4.73]}}, "top_of_the_path": {"height_A": -0.0, "nearest_neighbours_A": {"W": [3.25, 3.25, 3.25, 3.25, 3.25, 3.25]}, "guest_hirshfeld_moment_muB": 0.0, "guest_bader_charge_e": 1.4, "largest_move_of_a_sheet_atom_A": 0.12, "cell_moment_muB": {"r²SCAN+rVV10": 0.0, "HSE06+rVV10": 0.0, "rev-vdW-DF2": 0.0, "RPBE": 0.0}, "highest_filled_and_lowest_empty_level_from_the_upper_vacuum_eV": {"r²SCAN+rVV10": [-5.33, -5.0], "HSE06+rVV10": [-5.58, -4.94]}, "energy_of_bending_the_sheet_alone_eV": 0.18}, "path": {"about": "From above to below, in r²SCAN+rVV10, without the finer mesh. Energies count from the landing from above, and the images' include the smearing's entropy.", "steps": [{"minimum_eV": 0.0, "height_A": 1.4, "nearest_neighbours_A": {"Se": [3.23, 3.23, 3.23], "W": [3.52, 3.52, 3.52, 3.52, 3.52, 3.52]}}, {"hop": "climbed", "top_eV": 0.14, "images_height_A": [1.4, 0.7, -0.0, -0.34, -0.96, -1.4], "images_eV": [0.0, 0.1, 0.14, 0.13, 0.06, 0.0], "images_cell_moment_muB": [0, 0, 0, 0, 0, 0]}, {"minimum_eV": 0.0, "height_A": -1.4, "nearest_neighbours_A": {"Se": [3.23, 3.23, 3.23], "W": [3.52, 3.52, 3.52, 3.52, 3.52, 3.52]}}], "crosses_this_far_from_the_axis_A": 0.0}, "structures": {"about": "Cartesian positions in Å, from r²SCAN+rVV10, of the guest and of 24 of the sheet's atoms about its way.", "cell": [[14.846, 8.572, 0.0], [-14.846, 8.572, 0.0], [0.0, 0.0, 17.0]], "empty": ["W 3.24 -0.38 0.00", "Se 4.90 -1.01 1.70", "Se 4.90 -1.01 -1.70", "Se -2.94 1.70 1.58", "Se -2.94 1.70 -1.58", "W -1.34 2.98 0.00", "Se -1.60 4.74 1.70", "Se -1.60 4.74 -1.70", "W 1.35 2.98 0.00", "Se 2.91 1.67 1.58", "Se 2.91 1.67 -1.58", "Se 1.60 4.74 1.71", "Se 1.60 4.74 -1.71", "W -1.91 -2.66 0.00", "Se 0.01 -3.35 1.58", "Se 0.01 -3.35 -1.58", "W 1.95 -2.62 0.00", "Se 3.32 -3.74 1.70", "Se 3.32 -3.74 -1.70", "Se -3.31 -3.75 1.71", "Se -3.31 -3.75 -1.71", "Se -4.90 -0.99 1.70", "Se -4.90 -0.99 -1.70", "W -3.25 -0.33 0.00"], "landing_from_above": ["Ca 0.00 0.00 1.40", "W 3.21 -0.36 -0.01", "Se 4.89 -1.00 1.68", "Se 4.89 -1.01 -1.71", "Se -2.79 1.61 1.63", "Se -2.89 1.67 -1.60", "W -1.29 2.96 -0.01", "Se -1.58 4.73 1.68", "Se -1.57 4.74 -1.71", "W 1.29 2.96 -0.01", "Se 2.79 1.61 1.63", "Se 2.89 1.67 -1.60", "Se 1.58 4.73 1.68", "Se 1.57 4.74 -1.71", "W -1.91 -2.60 -0.01", "Se 0.00 -3.22 1.63", "Se 0.00 -3.33 -1.60", "W 1.91 -2.60 -0.01", "Se 3.31 -3.74 1.68", "Se 3.32 -3.73 -1.71", "Se -3.31 -3.74 1.68", "Se -3.32 -3.73 -1.71", "Se -4.89 -1.00 1.68", "Se -4.89 -1.01 -1.71", "W -3.21 -0.36 -0.01"], "top_of_the_path": ["Ca 0.00 0.00 0.00", "W 3.23 -0.36 0.00", "Se 4.91 -1.01 1.70", "Se 4.91 -1.01 -1.70", "Se -2.84 1.64 1.62", "Se -2.84 1.64 -1.62", "W -1.31 2.98 0.00", "Se -1.58 4.76 1.70", "Se -1.58 4.76 -1.70", "W 1.31 2.98 0.00", "Se 2.84 1.64 1.62", "Se 2.84 1.64 -1.62", "Se 1.58 4.76 1.70", "Se 1.58 4.76 -1.70", "W -1.93 -2.62 0.00", "Se 0.00 -3.28 1.61", "Se 0.00 -3.28 -1.62", "W 1.93 -2.62 0.00", "Se 3.33 -3.75 1.70", "Se 3.33 -3.75 -1.70", "Se -3.33 -3.75 1.70", "Se -3.33 -3.75 -1.70", "Se -4.91 -1.01 1.70", "Se -4.91 -1.01 -1.70", "W -3.23 -0.36 0.00"]}, "run_times": ["relaxation with r²SCAN+rVV10 in our DFT code (3 atoms): 8 s on 8 vCPUs (AMD EPYC).", "starting structures, relaxed by the learned potential PET-MAD-S 1.6 (74 atoms): 56 s on 4 vCPUs (AMD EPYC).", "r²SCAN+rVV10 relaxations in our DFT code, with searches for lower electronic states, 22 runs (74 to 75 atoms): 367 to 1,868 s each on 16 vCPUs (AMD EPYC, AMD EPYC 9755, Intel Xeon).", "a search for resting places and paths, by the learned potential PET-MAD-S 1.6 (75 atoms): 569 s on 8 vCPUs (Intel Xeon).", "r²SCAN+rVV10 climbing elastic band in our DFT code, with a search for lower electronic states at its top (75 atoms): 958 s on 16 vCPUs (AMD EPYC).", "single points in our DFT code, with searches for lower electronic states, by r²SCAN+rVV10, rev-vdW-DF2, RPBE, 4 runs (1 to 75 atoms): 50 to 1,371 s each on 16 vCPUs (AMD EPYC).", "HSE06+rVV10 single point in our DFT code, started from r²SCAN+rVV10's, with searches for lower electronic states, 3 runs (1 to 75 atoms): 21 to 181 s each on one H100.", "single points in our DFT code, with searches for lower electronic states, by r²SCAN+rVV10 (74 atoms): 597 s on 16 vCPUs (AMD EPYC).", "HSE06+rVV10 single point in our DFT code, started from r²SCAN+rVV10's, with searches for lower electronic states (74 atoms): 120 s on one H200.", "r²SCAN+rVV10 relaxation of the solid metal in our DFT code (1 atoms): 23 s on 8 vCPUs (AMD EPYC)."]}